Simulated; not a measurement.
{"formula": "Cr2Co3Ir3", "space_group": "P-6m2", "property": "electric field gradients and quadrupole couplings", "method": {"name": "r²SCAN", "program": "dft", "known_error": "These runs use the DFT code's usual PAW data, as the ground state did."}, "notes": ["The gradients are for atoms at rest. Vzz is the tensor's principal value of largest size. A coupling is the size of eQVzz/h, for the isotope's tabulated quadrupole moment Q (Stone, IAEA, INDC(NDS)-0833, 2021). A site's number counts its element's sites in the structure's order.", "Spin–orbit coupling is left out, which can move the gradients at and beside Ir. In our tests it moved some heavy elements' by next to nothing, and Bi's in Bi₂Se₃ by over half.", "The gradients are those of the magnetic state, whose order, uneven filling of the orbitals or slight distortion can give a site a gradient or an asymmetry that the structure's symmetry forbids. Where it makes a site's atoms differ, the largest is given. An NQR line leaves out the hyperfine field of that order, which would split it.", "The remaining notes are on the crystal's structure and ground state.", "r²SCAN puts the magnetic metals Cr, Fe and Co too low in energy beside many of their compounds, so one that has been made can seem unstable, most of all where that element is among its competing phases.", "r²SCAN can give a metal moments that are too large, or that the real one lacks, and can choose the wrong order."], "caution": "Some of these results are doubtful; see the notes after them.", "values": {"sites": {"Cr1": {"Vzz_1e21_V_per_m2": -2.91, "asymmetry": 0.0, "isotope": "53Cr", "quadrupole_coupling_size_MHz": 10.6, "highest_NQR_line_MHz": 5.28}, "Cr2": {"Vzz_1e21_V_per_m2": 1.79, "asymmetry": 0.0, "isotope": "53Cr", "quadrupole_coupling_size_MHz": 6.5, "highest_NQR_line_MHz": 3.25}, "Co": {"Vzz_1e21_V_per_m2": -1.87, "asymmetry": 0.54, "isotope": "59Co", "quadrupole_coupling_size_MHz": 19.0, "highest_NQR_line_MHz": 3.95}, "Ir": {"Vzz_1e21_V_per_m2": -10.8, "asymmetry": 0.07, "Vzz_axis": "at right angles to c", "isotope": "191Ir", "quadrupole_coupling_size_MHz": 213, "highest_NQR_line_MHz": 107}}}, "structure": {"cell": {"a": 5.327, "c": 4.167}, "sites": [["Cr", "1a", 0, 0, 0], ["Cr", "1d", "1/3", "2/3", 0.5], ["Co", "3j", 0.5008, 0.4992, 0], ["Ir", "3k", 0.8315, 0.1685, 0.5]], "relaxed_in": "r²SCAN", "starting_structure": "a calculated one from the Open Quantum Materials Database"}, "ground_state": {"method": "r²SCAN", "program": "dft", "energy_above_hull_meV_per_atom": 73, "magnetic_order": "ferrimagnetic"}, "notes_on_the_results": {"notes": ["Among the atoms of Ir, Vzz lies along 3 different directions.", "By Löwdin's projections in the DFT code, Ir's d orbitals hold 7.97 electrons, and dxy + dx²−y² − (dxz + dyz)/2 − dz² is +0.09, with z along the axis of Vzz. These counts move charge from anions to cations, so they compare only between sites with like neighbours, and to about 0.03 electron. A positive imbalance makes Vzz more positive, but uneven p orbitals, which aren't counted, often outweigh it.", "The gradient at Ir is less sure than the known error says.", "At Cr1, Cr2 and Co, a coarser mesh of k-points may change the gradient by up to a quarter, or by 0.04 × 10²¹ V/m² where it is small."]}, "run_times": {"this_property": ["r²SCAN single point with electric field gradients (8 atoms, 5,120 k-points, spin-polarised): 54 s on 16 vCPUs (Intel Xeon).", "r²SCAN single point with electric field gradients on a coarser k-mesh as a check (8 atoms, 2,160 k-points, spin-polarised): 3.2 min on 4 vCPUs (Intel Xeon).", "r²SCAN single point (8 atoms, 1,200 k-points, spin-polarised): 4.5 min on 4 vCPUs (Intel Xeon).", "Together these used 45 vCPU-minutes."]}}